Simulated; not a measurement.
{"formula": "CaIn2As2", "space_group": "R-3m", "property": "Seebeck coefficient against doping and temperature", "of": {"carriers": "holes"}, "method": {"name": "Boltzmann equation at a constant relaxation time, on r²SCAN's bands with spin–orbit coupling and without rVV10", "program": "The DFT code and BoltzTraP2 26.3.1", "known_error": "In our tests on 18 doped crystals with gaps under 1 eV in r²SCAN, it missed 76 measured coefficients by 24 μV/K in the median, and nine in ten by under 100. Our checks add no k-points between the lines that a note describes, so a value can occasionally be off by several times what they show, above all where many bands cross near an edge, as in a supercell."}, "notes": ["The undoped values hang on the gap, and the coefficient above all on the assumption that electrons and holes have the same relaxation time. At 300 K they hold only for a perfect crystal, since a real one's defects can outnumber so few carriers.", "Each mass is that of one parabolic band with as many holes and the same conductivity or Seebeck coefficient. Those are of the holes alone, and count the undoped crystal's own among them.", "The values without an axis are for grains of all orientations side by side.", "While one sign of carrier conducts, the coefficient depends on how the relaxation time changes with energy, and not on its length. The second set of values has scattering in proportion to the density of states, which in doped crystals missed measurements by more, nearly always falling short, and sometimes had the wrong sign.", "The highest power factor is sought among the dopings of 10¹⁷ to 10²¹ per cm³ that give the coefficient the carriers' own sign, and leave the Fermi level within 0.5 eV of the gap.", "Doping only moves the Fermi level in the static crystal's bands, which is crude at 10²¹ per cm³. Phonon drag and polarons are left out, and whether the crystal can be so doped or so heated isn't calculated."], "caution": "Some of these results are doubtful; see the notes after them.", "structure": {"cell": {"a": 4.161, "c": 26.511}, "sites": [["Ca", "3a", 0, 0, 0], ["In", "6c", 0, 0, 0.4476], ["As", "6c", 0, 0, 0.265]], "relaxed_in": "r²SCAN+rVV10", "starting_structure": "a calculated one from the Alexandria database"}, "values": {"net_doping_per_cm3": [1e+18, 1e+19, 1e+20, 1e+21], "seebeck_coefficient_microvolt_per_K": {"300 K": [309, 135, 39, null], "600 K": [313, 217, 78, null], "900 K": [53, 236, 114, null]}, "seebeck_coefficient_with_scattering_by_density_of_states_microvolt_per_K": {"300 K": [250, null, 14, null], "600 K": [null, 153, 33, null], "900 K": [null, null, 56, null]}, "seebeck_coefficient_by_axis_microvolt_per_K": {"a": {"300 K": [null, null, 53, null], "600 K": [208, 252, 101, null], "900 K": [-133, 224, 141, null]}, "c": {"300 K": [null, 130, 35, null], "600 K": [339, 209, 70, null], "900 K": [147, 240, 103, null]}}, "conductivity_over_relaxation_time_1e18_per_ohm_m_s": {"300 K": [0.22, 1.9, 12, null], "600 K": [0.2, 1.6, 11, null], "900 K": [0.64, 1.5, 11, null]}, "conductivity_over_relaxation_time_by_axis_1e18_per_ohm_m_s": {"a": {"300 K": [null, null, 4.6, null], "600 K": [0.061, 0.44, 4.5, null], "900 K": [0.32, 0.51, 4.4, null]}, "c": {"300 K": [null, 4.9, 27, null], "600 K": [0.49, 3.9, 25, null], "900 K": [1.3, 3.5, 23, null]}}, "undoped_seebeck_coefficient_microvolt_per_K": {"300 K": -142, "600 K": -47, "900 K": -21}, "undoped_seebeck_coefficient_with_scattering_by_density_of_states_microvolt_per_K": {"300 K": -481, "600 K": -222, "900 K": -108}, "undoped_seebeck_coefficient_by_axis_microvolt_per_K": {"a": {"300 K": -455, "600 K": -270, "900 K": -202}, "c": {"300 K": null, "600 K": null, "900 K": 86}}, "undoped_conductivity_over_relaxation_time_1e18_per_ohm_m_s": {"300 K": null, "600 K": 0.12, "900 K": 0.62}, "undoped_conductivity_over_relaxation_time_by_axis_1e18_per_ohm_m_s": {"a": {"300 K": 0.0012, "600 K": 0.064, "900 K": 0.35}, "c": {"300 K": null, "600 K": null, "900 K": 1.2}}, "undoped_carriers_of_each_sign_per_cm3": {"300 K": 3500000000000000.0, "600 K": 2.9e+17, "900 K": 2.2e+18}, "fermi_level_below_the_valence_band_top_eV": {"300 K": [-0.03, 0.05, 0.24, null], "600 K": [-0.12, 0.01, 0.23, null], "900 K": [-0.16, -0.05, 0.2, null]}, "conductivity_mass_in_electron_masses": {"300 K": [0.13, 0.15, 0.24, null], "600 K": [0.16, 0.18, 0.25, null], "900 K": [0.2, 0.2, 0.26, null]}, "seebeck_mass_in_electron_masses": {"300 K": [0.24, 0.24, 0.28, null], "600 K": [0.25, 0.26, 0.29, null], "900 K": [0.27, 0.28, 0.3, null]}, "highest_power_factor_over_relaxation_time_1e10_W_per_m_K2_s": {"300 K": 3.5, "600 K": 8.5, "900 K": 14}, "doping_at_that_power_factor_per_cm3": {"300 K": 8e+18, "600 K": 3e+19, "900 K": 6e+19}, "seebeck_coefficient_at_that_power_factor_microvolt_per_K": {"300 K": 148, "600 K": 147, "900 K": 142}, "gap_of_these_bands_eV": 0.3}, "ground_state": {"method": "r²SCAN+rVV10", "program": "dft", "energy_above_hull_meV_per_atom": 0, "magnetic_order": "none"}, "notes_on_the_results": {"notes": ["The undoped crystal's own electrons and holes change the coefficient by 10 μV/K or more up to 10¹⁸ per cm³ at 600 K and up to 10¹⁹ at 900 K, and the second set's often at heavier doping and lower temperature too. Those values hang on the gap, and on giving electrons and holes the same relaxation time. r²SCAN usually makes a gap too narrow. HSE06 gives these bands a gap of 0.44 eV.", "The bands have a gap of 0.30 eV, against a gap of 0.31 eV without spin–orbit coupling.", "Within 0.3 eV of their top, the valence bands have maxima at the zone-boundary point k = (0, 0, 1.5) (one valley). Here k is in the reciprocal axes of the conventional cell. Valleys with a barrier of under 15 meV between them count as one. Where two bands cross, the interpolation can make the crossing look like a valley.", "The sums count the calculated bands' states within 1.2 eV of the band edges, with BoltzTraP2's limit on the Fermi function's argument (fd._FD_XMAX) set to 60. For the second set, our script finds the mean squared velocity at each energy in bins of 0.005 meV, on up to eight randomly shifted k-meshes.", "BoltzTraP2 interpolated the bands from 1,019 k-points that symmetry leaves distinct, and misses further points near the edges by about 1 meV. The crystal's lattice planes lie up to 8.8 Å apart, so each k-point near a band edge was put on a line of 16 across the zone, at right angles to those planes. As a check, the sums were repeated with lines of half as many, and with a Fourier series that is smoother from one line to the next, and on a coarser mesh of the interpolated bands, each time with other random shifts. That changes the given tables of Seebeck coefficients and conductivities by 5% or less, with a coefficient's size taken as at least 86 μV/K and at most 500. Any that it changes by over 5%, or doesn't give, is null, as is an axis's coefficient wherever its conductivity is. So is any mass or power factor that rests on one, or itself changes by over 10%, or whose best doping isn't settled.", "A Seebeck coefficient is also null where the Fermi level would lie over 0.5 eV beyond the gap, which wasn't calculated.", "The remaining notes are on the crystal's structure and ground state.", "In r²SCAN+rVV10, a gap as narrow as this crystal's is often half the real one, or less."]}, "run_times": {"this_property": ["r²SCAN single point, 2 runs (5 atoms): 6 s (100 k-points) and 8 s (392 k-points) on 4 vCPUs (AMD EPYC).", "r²SCAN single point with band energies, 3 runs (5 atoms, 242 k-points): from 5 s (bands at 3 k-points) to 10 s (bands at 104 k-points) on 4 vCPUs (AMD EPYC), summing to 21 s.", "r²SCAN+SOC single point with band energies, 3 runs (5 atoms, 196 k-points): from 6 s (bands at 52 k-points) to 13 s (bands at 48 k-points) on 16 vCPUs, summing to 28 s.", "r²SCAN+SOC single point with band energies (5 atoms, 196 k-points, bands at 19 k-points): 22 s on 4 vCPUs (Intel Xeon).", "r²SCAN+SOC single point with band energies, 4 runs (5 atoms, 196 k-points, bands at 220 k-points): 45 s to 2.1 min each on 4 vCPUs, summing to 4.9 min.", "BoltzTraP2, band interpolation and Boltzmann transport, 4 runs (5 atoms, 6 bands): from 31 s to 70 s (both of those: 1,019 irreducible k-points) on 4 vCPUs (AMD EPYC), summing to 3.3 min.", "BoltzTraP2, band interpolation and search for valleys (5 atoms, 6 bands, 145 irreducible k-points): 8 s on 4 vCPUs (AMD EPYC).", "Together these used 44 vCPU-minutes."]}}